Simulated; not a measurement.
{"formula": "CaZrCl6", "space_group": "C2/m", "property": "Bader charges", "method": {"name": "r²SCAN+rVV10, with Bader's analysis of the density", "program": "our DFT code", "known_error": "In our tests on over 100 crystals, our DFT code's and VASP's mean charges of an element differed by 0.01 e in the median, and by about 0.3 e at most, in perchlorates, where our DFT code's match a calculation with all the electrons."}, "notes": ["A Bader charge is not an oxidation state: in a salt it's usually smaller, and in an alloy it also counts how the atoms share the space.", "Our own script averages the atoms' charges, and gives any maximum of the density on a bond between two like atoms of a non-metal or metalloid to those atoms.", "The remaining notes are on the crystal's structure and ground state.", "The gap of a halide in r²SCAN+rVV10 is typically 25 to 35% too narrow, by our tests."], "caution": "The crystal's structure or ground state is in some doubt; see the notes after the results.", "values": {"mean_charges_e": {"Ca": 1.61, "Zr": 2.47, "Cl": -0.68}, "mean_basin_volumes_Å3": {"Ca": 13.3, "Zr": 11.6, "Cl": 31.9}}, "structure": {"cell": {"a": 6.51, "b": 10.834, "c": 6.433, "beta": 106.38}, "sites": [["Ca", "2a", 0, 0, 0], ["Zr", "2d", 0, 0.5, 0.5], ["Cl", "4i", 0.2519, 0, 0.7264], ["Cl", "8j", 0.2204, 0.3399, 0.7363]], "relaxed_in": "r²SCAN+rVV10", "starting_structure": "a calculated one from the Alexandria database"}, "ground_state": {"method": "r²SCAN+rVV10", "program": "our DFT code", "energy_above_hull_meV_per_atom": 15, "magnetic_order": "none"}, "notes_on_the_results": {"notes": ["The remaining notes are on the crystal's structure and ground state.", "Another structure of this formula, one from Alexandria in space group R-3, lies 10 meV per atom below the crystal."]}, "run_times": {"this_property": ["Our DFT code, r²SCAN+rVV10 single point with Bader charges (8 atoms, 192 k-points): 10 s on 4 vCPUs (AMD EPYC)."]}}